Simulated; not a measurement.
{"stack_from_the_bottom_up": "Ru(0001) | one sheet of 2H-MoS2 | Ru(0001)", "subject": "The electrical resistance and the adhesion of a thin crystalline layer between two conductors, as at the floor of a via in a chip's wiring.", "series": ["Conductors on both sides of one sheet of 2H-MoS2 (what changes is the conductor, and with it the match of the lattices)", "Liners between two crystals of Ru(0001) (what changes is the liner, which is one sheet, a film of about 1 nm, or a few such films)"], "method": {"structure": "Plane-wave PAW r²SCAN+rVV10 in our DFT code, at 0 K, with a smooth cutoff centred on 450 eV and no spin–orbit coupling. The slab has 49 atoms and 26 Å², with vacuum beyond it and a dipole correction. Its crystals share one plane lattice, at which each bulk was relaxed along the normal. Each lead's outer planes keep that bulk's spacing, and the upper ones move as one block. The rest was relaxed with 28 k-points in the plane and 0.2 eV of Gaussian smearing, without spin.", "search": "The learned potentials PET-MAD-XS and PET-MAD proposed forms, in 360 relaxations and short anneals. Those varied each crystal's translation and twin, and the number of each lead's atoms at its face (by whole formula units), which come from or go to its bulk. 2 of 2 independent searches ended within 0.01 J/m² of PET-MAD's lowest. r²SCAN+rVV10 relaxed 4 forms, and the lowest that kept both leads' crystals whole is given, whose start PET-MAD had put 0.08 J/m² over its own. The faces, their terminations and orientation, and the repeat were chosen, and not searched. The interfaces were kept sharp, so mixing and reaction weren't tried.", "resistance": "Landauer transmission at zero bias between two semi-infinite perfect crystals, from plane-wave PAW DFT in our DFT code, in r²SCAN, PBEsol and LAK (the meta-GGA of Lebeda, Aschebrock and Kümmel), all on one structure. The junction's potential comes from a slab of 93 atoms, with about 15 Å or more of each crystal, k-points that span 38 Å or more, a Gaussian smearing of 0.1 eV and no search for lower electronic states. Each crystal's potential comes from a bulk run of its own. The plane waves fade out smoothly around 450 eV in r²SCAN, 360 eV in PBEsol and 570 eV in LAK. The conductance per area, G, is averaged over the electrons' energies at 300 K, with the atoms at rest, and is summed over 946 inequivalent k-points in r²SCAN, which the program refined. With G₁ and G₂ the perfect crystals' ballistic conductances, the specific resistance is 1/G − (1/G₁ + 1/G₂)/2, a formula that takes the arriving electrons' directions to be randomised. 1 fΩ m² is 10⁻¹⁵ Ω m².", "adhesion": "The work of adhesion parts two materials. A bare lead is left with a perfect, pure face, for which any atoms come from or go to its bulk, and a film stays on its other side. The stack has the same layers from both ends, so only its upper side was parted. Each half keeps the stack's plane lattice, and was shaken and relaxed by r²SCAN+rVV10, with no search for reconstructions. The energies are single points with 66 k-points and 0.15 eV of smearing, extrapolated to none, each with a search for lower electronic states, which tries other magnetic orders in r²SCAN+rVV10 only. rev-vdW-DF2 and vdW-DF-cx use r²SCAN+rVV10's structures, scaled evenly to their own mean volume of the two leads."}, "checks_and_errors": {"resistance": "This method missed its lab check. On sharp joins of 27 pairs of elemental metals, the main method differed from the resistances measured in cold, mostly sputtered multilayers by a factor of 1.8 on average, with 16 too high, and several off by over threefold. A magnet counted by a quarter of the sum of its two spins' resistances. Without the 4 pairs that mix most in those samples the mean factor was 1.6. Where two pairs' measurements differ by over 75%, it ordered them rightly 83% of the time. Through a layer of h-BN it was many orders of magnitude under the one measurement, whose transferred sheet may not have been in clean contact. We found no usable measurement for a conducting liner, a residue or a compound's join. As a second code, SIESTA with TBtrans repeated 88 of our smaller junctions in PBEsol, on the same structures and by the same formula. Of those, 53 had a liner or residue, and 81 were drawn at random. It gave no result on 2 more. It hadn't finished 2 more. Our DFT code's whole resistance differed from SIESTA's by a median 1.9%, and by at most 17%.", "adhesion": "Works of adhesion missed our lab check, on 12 similar pairs, nearly all with Cu. Clean cells at 0 K differed from the measurements, most of which were made hot, by 99% of their size on average (10 too high).", "our_tests_of_these_stacks": "In 12 stacks, longer leads with refined k-points moved the resistance by under 4%, but by 9% through graphene. In eight, denser k-points moved the work by under 1%. Relaxing 4 Å more of each lead moved the work by up to 3%, and the resistance by up to 4% in six joins and by 5, 9 and 21% through three crystalline films. In 11 such stacks drawn at random, a search of twice the effort from another seed found a form over 0.01 J/m² lower once, by 0.08 J/m². The match matters more: Mo(001) | TiN(001) | Mo(001) had about three times the resistance and twice the adhesion with Mo[100] along TiN[110], atom for atom, as with their cube axes aligned, at 8:9 cells.", "limits": "The film has no vacancies or grain boundaries, and its atoms are at rest, so it lacks a real film's own resistivity, and its resistance needn't rise with its thickness. A real liner is often amorphous, off its formula or oxidised. A small repeat has no widely spaced misfit dislocations, and fixes the crystals' orientation and strain."}, "layers_in_r²SCAN+rVV10": {"lower Ru": {"crystal": "hcp", "surface_cells": 4, "principal_strains_in_the_plane_percent": [1.0, 1.0], "strain_along_the_normal_percent": -0.5}, "2H-MoS2": {"crystal": "2H", "surface_cells": 3, "principal_strains_in_the_plane_percent": [-0.9, -0.9], "height_from_its_lowest_atom_to_its_highest_A": 3.19, "mean_and_largest_distance_of_an_atom_from_its_crystal's_site_A": [0.08, 0.1], "least_angle_between_its_closest_rows_and_those_of_the_crystal_below_deg": 30}, "upper Ru": {"crystal": "hcp", "surface_cells": 4, "principal_strains_in_the_plane_percent": [1.0, 1.0], "strain_along_the_normal_percent": -0.5, "least_angle_between_its_closest_rows_and_those_of_the_crystal_below_deg": 30}, "atoms_added_to_the_lower_and_the_upper_lead's_perfect_face": [0, 0]}, "resistance": {"by_method": {"r²SCAN": {"specific_resistance_fOhm_m2": 1.93, "conductance_per_fOhm_m2": 0.3965, "perfect_crystal's_ballistic_conductance_per_fOhm_m2": 1.69, "percent_of_channels_reflected": 76.5, "program's_estimate_of_the_k_sum's_error_in_the_conductance_percent": 0.8}, "PBEsol": {"specific_resistance_fOhm_m2": 1.88, "conductance_per_fOhm_m2": 0.4038, "perfect_crystal's_ballistic_conductance_per_fOhm_m2": 1.68, "percent_of_channels_reflected": 75.9, "program's_estimate_of_the_k_sum's_error_in_the_conductance_percent": 0.7}, "LAK": {"specific_resistance_fOhm_m2": 1.96, "conductance_per_fOhm_m2": 0.3921, "perfect_crystal's_ballistic_conductance_per_fOhm_m2": 1.69, "percent_of_channels_reflected": 76.8, "program's_estimate_of_the_k_sum's_error_in_the_conductance_percent": 0.7}}, "range_across_methods_as_percent_of_their_mean": 4.1, "what_it_adds_to_a_via_of_10_by_10_nm_in_r²SCAN_ohm": 19.3}, "adhesion": {"2H-MoS2 | upper Ru": {"work_of_adhesion_J_m2": {"r²SCAN+rVV10": 1.88, "rev-vdW-DF2": 1.65, "vdW-DF-cx": 1.88}, "work_functions_of_the_parted_faces_in_r²SCAN+rVV10_eV": {"lower half": 4.84, "upper half": 5.03}}}, "with_copper_for_comparison": {"Cu(111) | one sheet of 2H-MoS2 | Cu(111)": {"specific_resistance_fOhm_m2": {"r²SCAN": 2.29, "PBEsol": 2.54, "LAK": 2.0}, "work_of_adhesion_J_m2": {"r²SCAN+rVV10": 1.05, "rev-vdW-DF2": 0.84, "vdW-DF-cx": 1.01}}}, "bonds_and_charges_in_r²SCAN+rVV10": {"lower Ru | 2H-MoS2": {"spacing_of_the_two_first_layers_A": 2.25, "their_ranges_of_heights_A": [0.01, 0.0], "pairs_of_the_two_materials": {"Ru-S": {"shortest_A": 2.37, "within_3.0_A": {"per_nm2": 23.4, "mean_A": 2.66}}, "Ru-Mo": {"shortest_A": 3.78}}, "atoms_at_the_interface": {"lower Ru": {"Ru": {"atoms": 4, "mean_bader_charge_e": 0.08}}, "2H-MoS2": {"S": {"atoms": 3, "mean_bader_charge_e": -0.75}}}}, "2H-MoS2 | upper Ru": {"spacing_of_the_two_first_layers_A": 2.25, "their_ranges_of_heights_A": [0.0, 0.01], "pairs_of_the_two_materials": {"S-Ru": {"shortest_A": 2.37, "within_3.0_A": {"per_nm2": 23.4, "mean_A": 2.66}}, "Mo-Ru": {"shortest_A": 3.78}}, "atoms_at_the_interface": {"2H-MoS2": {"S": {"atoms": 3, "mean_bader_charge_e": -0.75}}, "upper Ru": {"Ru": {"atoms": 4, "mean_bader_charge_e": 0.08}}}}, "the leads' deeper relaxed planes": {"lower Ru": {"Ru": {"atoms": 8, "mean_bader_charge_e": 0.02}}, "upper Ru": {"Ru": {"atoms": 8, "mean_bader_charge_e": 0.02}}}, "net_bader_charge_e_per_nm2": {"lower Ru": 1.8, "2H-MoS2": -3.6, "upper Ru": 1.8}}, "structure": {"about": "The relaxed slab. Its first 8 atoms and its next 8 are perfect crystal, which the lower and the upper lead continue.", "cell_A": [[5.4449, 0.0, 0.0], [-2.7225, 4.7155, 0.0], [0.0, 0.0, 38.0]], "atoms_A": [["Ru", 0.0, 0.0, 8.615], ["Ru", -1.361, 2.358, 8.615], ["Ru", 2.722, 0.0, 8.615], ["Ru", 1.361, 2.358, 8.615], ["Ru", -1.361, 3.93, 6.5], ["Ru", 0.0, 1.572, 6.5], ["Ru", 1.361, 3.93, 6.5], ["Ru", 2.722, 1.572, 6.5], ["Ru", 1.358, 3.934, 28.895], ["Ru", 2.72, 1.576, 28.895], ["Ru", -1.364, 3.934, 28.895], ["Ru", -0.003, 1.576, 28.895], ["Ru", 2.72, 0.005, 31.01], ["Ru", 1.358, 2.362, 31.01], ["Ru", -0.003, 0.005, 31.01], ["Ru", -1.364, 2.362, 31.01], ["Ru", -1.333, 3.864, 14.912], ["Ru", -0.001, 1.577, 14.902], ["Ru", 1.407, 3.992, 14.913], ["Ru", 2.649, 1.584, 14.914], ["Ru", 0.025, 0.016, 12.866], ["Ru", 4.083, 2.331, 12.866], ["Ru", 2.723, 0.001, 12.84], ["Ru", 1.339, 2.374, 12.867], ["Ru", -1.363, 3.927, 10.734], ["Ru", 0.001, 1.577, 10.719], ["Ru", 1.368, 3.935, 10.734], ["Ru", 2.718, 1.58, 10.734], ["S", 1.908, 1.555, 17.162], ["S", -0.929, 3.24, 17.162], ["S", 1.753, 4.657, 17.162], ["Mo", 0.004, 1.58, 18.677], ["Mo", 2.727, 3.149, 18.755], ["Mo", 2.724, 0.008, 18.832], ["S", 1.753, 1.645, 20.347], ["S", -0.928, 3.061, 20.349], ["S", 4.63, 0.03, 20.346], ["Ru", 2.72, 0.002, 22.608], ["Ru", 1.404, 2.301, 22.596], ["Ru", 2.645, 4.707, 22.595], ["Ru", -1.334, 2.427, 22.597], ["Ru", 1.335, 3.918, 24.644], ["Ru", 2.743, 1.563, 24.643], ["Ru", -1.365, 3.961, 24.643], ["Ru", -0.003, 1.574, 24.67], ["Ru", 2.719, 0.001, 26.791], ["Ru", 1.363, 2.356, 26.776], ["Ru", 2.714, 4.711, 26.775], ["Ru", -1.366, 2.365, 26.776]]}, "run_times": ["r²SCAN+rVV10 relaxation of a bulk crystal, in our DFT code, 2 runs (2 to 6 atoms): 8 to 19 s each on 8 vCPUs (AMD EPYC).", "r²SCAN+rVV10 relaxation of the bulk crystals on their common plane lattice, in our DFT code (6 atoms): 36 s on 16 vCPUs (AMD EPYC).", "search for the stack's forms with the learned potentials PET-MAD-XS and PET-MAD, 2 runs (49 atoms): 194 to 293 s each on 16 vCPUs (AMD EPYC, Intel Xeon).", "r²SCAN+rVV10 relaxation of the stack, in our DFT code, 4 runs (49 atoms): 202 to 1,145 s each on 16 vCPUs (AMD EPYC, Intel Xeon).", "r²SCAN+rVV10 single point, in our DFT code, 3 runs (20 to 49 atoms): 210 to 635 s each on 16 vCPUs (AMD EPYC).", "r²SCAN+rVV10 relaxation of one of the parted halves, in our DFT code, 2 runs (20 to 29 atoms): 32 to 56 s each on 16 vCPUs (AMD EPYC).", "rev-vdW-DF2 relaxation of a bulk crystal, in our DFT code (2 atoms): 6 s on 16 vCPUs (AMD EPYC).", "rev-vdW-DF2 single point, in our DFT code, 2 runs (20 to 29 atoms): 104 to 218 s each on 16 vCPUs (AMD EPYC).", "vdW-DF-cx relaxation of a bulk crystal, in our DFT code (2 atoms): 7 s on 16 vCPUs (AMD EPYC).", "vdW-DF-cx single point, in our DFT code, 2 runs (20 to 29 atoms): 131 to 210 s each on 16 vCPUs (AMD EPYC, Intel Xeon).", "rev-vdW-DF2 single point, in our DFT code (49 atoms): 18 s on one H200.", "vdW-DF-cx single point, in our DFT code (49 atoms): 18 s on one H200.", "r²SCAN transmission in our DFT code, 2 runs (93 atoms): 38 to 89 s each on one H200.", "PBEsol transmission in our DFT code, 2 runs (93 atoms): 43 to 98 s each on one H200.", "LAK transmission in our DFT code, 2 runs (93 atoms): 48 to 114 s each on one H200."]}